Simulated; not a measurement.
{"formula": "MgHf2S4", "space_group": "C2/m", "property": "relaxed structure and formation energy", "method": {"name": "r²SCAN", "program": "dft", "known_error": "On compounds other than oxides and halides in our tests, it missed measured formation enthalpies by 0.06 eV per atom and volumes by 1.6% on average. Its competing phases and elements may have used any of our builds. Put on one zero, their energies agreed within 0.13 meV per atom in nine of ten, but about one magnetic run in fifty ended in another state."}, "notes": ["A learned potential took the relaxation's first steps, and DFT finished it. No distortion of lower symmetry was looked for, except any that an order of spins or orbitals brings, so the crystal may be unstable against one.", "The values with spin–orbit coupling rest on a further run, with no atom moved. All the others leave it out.", "The hull is built from a list of measured and predicted phases of these elements, in the same method. Most of those were relaxed by a learned potential and then loosely by DFT, which in a few left the potential's cell as it was.", "In our tests the cohesive energies of 22 transition metals missed by 0.4 eV per atom on average, and a compound carries its elements' errors in proportion.", "The states at the Fermi level are averaged over about 0.1 eV.", "A label such as S1 counts that element's sites, in the structure's order.", "The formation energy is relative to hcp Mg, hcp Hf and orthorhombic S₈.", "Our list of phases has no other structure of this formula, so none was compared."], "structure": {"cell": {"a": 13.898, "b": 3.566, "c": 6.173, "beta": 115.74}, "sites": [["Mg", "2a", 0, 0, 0], ["Hf", "4i", 0.2575, 0, 0.2704], ["S", "4i", 0.1229, 0, 0.453], ["S", "4i", 0.3698, 0, 0.0298]], "relaxed_in": "r²SCAN", "before_relaxation": {"source": "a calculated one from the Alexandria database", "space_group": "C2/m", "cell": {"a": 14.012, "b": 3.57, "c": 6.17, "beta": 115.68}, "sites": [["Mg", "2a", 0, 0, 0], ["Hf", "4i", 0.2563, 0, 0.2683], ["S", "4i", 0.1237, 0, 0.4546], ["S", "4i", 0.3706, 0, 0.0326]]}}, "values": {"formation_energy_eV_per_atom": -1.678, "energy_above_hull_meV_per_atom": 62, "cohesive_energy_eV_per_atom": 5.43, "band_gap_eV": 0.0, "states_at_fermi_level_per_eV_per_atom": 0.36, "unenhanced_sommerfeld_coefficient_mJ_per_K2_per_mol_of_atoms": 0.84, "density_g_per_cm3": 6.14, "volume_Å3_per_atom": 19.69, "magnetic_order": "none", "formation_energy_with_spin_orbit_eV_per_atom": -1.675, "band_gap_with_spin_orbit_eV": 0.0, "states_at_fermi_level_with_spin_orbit_per_eV_per_atom": 0.36, "dimensions_of_bonding": 3, "is_polar": false, "nearest_neighbours_Å": {"Hf–S": 2.53, "Mg–S": 2.57}, "neighbours": {"Mg": "6 S (2 at 2.57 and 4 at 2.60 Å) [MgS₆ octahedron, angles 86 to 94°]", "Hf": "6 S at 2.53 to 2.63 Å, 1 Mg at 3.23 Å and 2 Hf at 3.43 Å [HfS₆ octahedron, angles 85 to 95°]", "S1": "3 Hf (2 at 2.53 and 1 at 2.57 Å) and 1 Mg at 2.57 Å", "S2": "3 Hf (1 at 2.58 and 2 at 2.63 Å) and 2 Mg at 2.60 Å"}, "shortest_distances_of_other_pairs_Å": {"Mg–Mg": 3.57}, "lowest_mixture_of_other_formulas": [{"formula": "Hf5S8", "space_group": "R-3m", "share_of_atoms": 0.619, "formation_energy_eV_per_atom": -1.776, "structure_is_by_analogy": true}, {"formula": "MgS", "space_group": "Fm-3m", "share_of_atoms": 0.286, "formation_energy_eV_per_atom": -1.677, "structure_is_from": "the Materials Project"}, {"formula": "HfS", "space_group": "P-6m2", "share_of_atoms": 0.095, "formation_energy_eV_per_atom": -1.689, "structure_is_from": "the Materials Project"}], "energy_above_that_mixture_meV_per_atom": 62}, "notes_on_the_results": {"notes": ["Through its 6 S, Mg shares faces with 2 Hf, edges with 2 Mg, and corners with 12 Hf. Through its 6 S, Hf shares a face with 1 Mg, edges with 6 Hf, and corners with 6 Mg.", "No lower state came from starting with parallel or opposed spins."]}, "run_times": {"relaxation_and_ground_state": ["The learned potential PET-MAD, first guess at the structure, which DFT may not use (7 atoms): 15 s on 4 vCPUs (AMD EPYC).", "r²SCAN single point, 8 runs (7 atoms): from 9 s (240 k-points, light settings) to 27 s (240 k-points, spin-polarised, light settings) on 4 vCPUs (AMD EPYC), summing to 2.0 min.", "r²SCAN single point, 5 runs: from 9 s (14 atoms, 135 k-points, spin-polarised, light settings) to 13 s (14 atoms, 144 k-points, spin-polarised, light settings) on 16 vCPUs (AMD EPYC), summing to 55 s.", "r²SCAN relaxation (7 atoms, 288 k-points, 6 steps): 11 s on 16 vCPUs (AMD EPYC).", "r²SCAN single point with band energies (7 atoms, 384 k-points, bands at 414 k-points): 14 s on 16 vCPUs (AMD EPYC).", "r²SCAN single point with density of states (7 atoms, 135 k-points, 1,080-point k-mesh for the density of states): 10 s on 16 vCPUs (AMD EPYC).", "r²SCAN+SOC single point with density of states (7 atoms, 135 k-points, 1,080-point k-mesh for the density of states): 23 s on 16 vCPUs (AMD EPYC).", "Together these used 39 vCPU-minutes."]}}